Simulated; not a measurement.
{"material": "R-3m PtTe(0001) on R-3m Bi₃Se₄(0001)", "family": "joints between two conductors", "design": {"substrate": "Bi3Se4", "film": "PtTe", "fit": 1}, "method": "One abrupt interface between two stoichiometric slabs in vacuum, at 0 K, with the film strained to the substrate. Indices are on the axes of each space group's standard setting. Each crystal was relaxed beforehand in r²SCAN+rVV10 in VASP. The learned potential PET-MAD ranked its faces and endings, and with D3 chose the arrangement, and but for magnetic metals and some other magnets set the film's thinning and inner displacements and each slab's far face, which DFT holds as they are. r²SCAN+rVV10 in our DFT code (PAW, 480 eV, dipole correction) relaxed up to 6 Å on each side of the interface, and the same atoms of each slab alone, for up to three pairs of endings. The values are those of the pair with the highest work of separation less the cost of its two cuts, which is the potential's less what the bare slabs gain in DFT.", "check_against_measurements": {"summary": "The works were compared with published values for 30 pairs. The 6 pairs of solid elements, whose values rest on estimated surface energies, were 0.27 J/m² off (root mean square), but the 24 of a metal on a carbide, nitride or boride, mostly measured as liquid drops and then raised by 28% (the median by which the solid metals' calculated surface energies exceed their liquids' measured surface tensions), were 1.3 J/m² too high on average, and their differences hardly beat predicting none (1.15 against 1.26 J/m²). The work functions of 41 faces, nearly all of elements, were 0.31 eV off, and 0.11 eV too low on average. Works between other compounds, and the distance, are unchecked. About a fifth of the library was added after this comparison: most of its magnets, ordered alloys and semimetals, every crystal of over 24 atoms, and those with Pr, Nd or a noble gas.", "properties": {"work of separation": {"bar": "missed, with an error in a change of 1.18 J/m², against a bar of 0.45 and 1.44 for predicting no change", "least_change_taken_as_resolved": "1.45 J/m²"}, "contact potential": {"bar": "missed, with an error in a change of 0.41 eV, against a bar of 0.30 and 0.82 for predicting no change", "least_change_taken_as_resolved": "0.45 eV"}}}, "warnings": ["Nothing tests how far the two crystals would react in time, or whether this interface could be grown. Other faces, endings or oxygen contents can give very different values."], "substrate": {"formula": "Bi3Se4", "space_group": "R-3m", "lattice_lengths_A": [4.327, 4.327, 37.874], "face": "(0001)", "cells_in_the_ending": 1, "outer_planes_before_relaxing": "Se, Bi at 1.4 Å", "on_the_relaxed_bare_face": "each element's outermost atom lies at a depth of 0.0 Å for Se and 1.4 Å for Bi", "bare_work_function_eV": 4.7}, "film": {"formula": "PtTe", "space_group": "R-3m", "lattice_lengths_A": [3.96, 3.96, 20.328], "face": "(0001)", "cells_in_the_ending": 1, "outer_planes_before_relaxing": "Te, Pt at 1.2 Å, Pt at 2.7 Å", "on_the_relaxed_bare_face": "each element's outermost atom lies at a depth of 0.0 Å for Te and 1.3 Å for Pt", "note": "The lattice lengths are the unstrained crystal's, and the bare levels the strained film's.", "bare_work_function_eV": 4.67}, "fit": "9 cells of PtTe(0001) on 7 of Bi₃Se₄(0001), with [2-1-10] along [41-50], in 113.5 Å² and 121 atoms; the film is strained by −3.6% and −3.6% in the plane and +5.3% along its normal", "values": {"work_of_separation_J_per_m2": 0.31, "shortest_distance_across_A": 3.44, "contact_potential_eV": -0.03}, "standard_errors": {}, "definitions": {"work_of_separation_J_per_m2": "The energy to part the interface into two relaxed slabs, with the film still strained.", "shortest_distance_across_A": "The shortest distance between an atom of the substrate and one of the film.", "contact_potential_eV": "The film's work function less the substrate's, on the bare faces that join."}, "search": ["the learned potential PET-MAD, with D3's dispersion, relaxed 32 placings, and has a work of separation of 0.30 J/m² for this one", "Bi₃Se₄ ends, before relaxing and in one cell of its face, in Se, Bi at 1.4 Å", "PtTe ends, before relaxing and in one cell of its face, in Te, Pt at 1.2 Å, Pt at 2.7 Å"], "other_endings": [], "bonding": "shortest distance across 3.44 Å (Te–Se, the film's atom first); contacts within 1.17 times their covalent radii and 0.7 Å of both atoms' shortest: none", "structure": {"cell_A": [[-2.164, 11.242, 0.0], [-8.654, -7.495, 0.0], [0.0, 0.0, 38.4]], "symbols": "Se Bi Se Bi Se Bi Se Se Bi Se Bi Se Bi Se Se Bi Se Bi Se Bi Se Se Bi Se Bi Se Bi Se Se Bi Se Bi Se Bi Se Se Bi Se Bi Se Bi Se Se Bi Se Bi Se Bi Se Te Pt Pt Te Te Pt Pt Te Te Pt Pt Te Te Pt Pt Te Te Pt Pt Te Te Pt Pt Te Te Pt Pt Te Te Pt Pt Te Te Pt Pt Te Te Pt Pt Te Te Pt Pt Te Te Pt Pt Te Te Pt Pt Te Te Pt Pt Te Te Pt Pt Te Te Pt Pt Te Te Pt Pt Te Te Pt Pt Te", "substrate_atoms": 49, "positions_from_the_learned_potential_A": [[-4.33, 0.0, 6.96], [-6.49, -1.25, 8.35], [-4.33, -2.5, 10.34], [-6.49, -3.75, 11.97], [-6.49, -1.27, 13.58], [-4.36, -2.51, 15.56], [-6.45, -3.76, 17.02], [-6.49, 3.75, 6.96], [-8.65, 2.5, 8.35], [-6.49, 1.25, 10.34], [-8.65, -0.0, 11.97], [-8.7, 2.5, 13.61], [-6.47, 1.26, 15.54], [-8.61, 0.09, 16.93], [-2.17, 3.75, 6.96], [-4.33, 2.5, 8.35], [-2.16, 1.25, 10.34], [-4.33, -0.0, 11.97], [-4.32, 2.51, 13.56], [-2.17, 1.23, 15.55], [-4.34, -0.01, 16.97], [-4.33, 7.5, 6.96], [-6.49, 6.25, 8.35], [-4.33, 5.0, 10.34], [-6.49, 3.75, 11.97], [-6.5, 6.21, 13.61], [-4.32, 4.95, 15.56], [-6.49, 3.69, 16.99], [-6.49, -3.75, 6.96], [-8.65, -5.0, 8.35], [-8.65, 5.0, 10.34], [0.0, 0.0, 11.97], [-8.63, -4.98, 13.62], [-8.66, 4.98, 15.62], [-0.07, 0.04, 17.01], [-8.66, 0.0, 6.96], [-2.16, 6.25, 8.35], [-8.65, -2.5, 10.34], [-2.16, 3.75, 11.97], [-2.15, 6.25, 13.63], [-8.62, -2.5, 15.59], [-2.08, 3.7, 16.95], [-0.0, 0.0, 6.96], [-2.16, -1.25, 8.35], [-2.16, 8.74, 10.34], [-4.33, 7.49, 11.97], [-2.15, -1.27, 13.59], [-2.18, 8.76, 15.59], [-4.4, 7.42, 16.91], [-6.01, 7.51, 31.44], [-6.73, 5.43, 30.08], [-4.57, 5.84, 28.54], [-5.29, 3.76, 27.18], [-6.75, 5.4, 24.42], [-4.6, 5.84, 23.05], [-6.01, 7.52, 21.5], [-6.74, 5.47, 20.13], [-7.45, -2.48, 31.44], [-8.18, -4.56, 30.08], [-6.01, -4.15, 28.54], [-8.9, 5.01, 27.18], [-8.16, -4.55, 24.42], [-6.0, -4.17, 23.04], [-7.44, -2.52, 21.5], [-8.21, -4.58, 20.12], [-2.41, 6.26, 31.44], [-3.13, 4.18, 30.08], [-0.96, 4.6, 28.54], [-1.69, 2.51, 27.18], [-3.13, 4.18, 24.4], [-0.95, 4.59, 23.05], [-2.42, 6.26, 21.55], [-3.18, 4.21, 20.18], [-4.57, 0.02, 31.44], [-5.29, -2.07, 30.08], [-3.13, -1.65, 28.54], [-6.01, 7.51, 27.18], [-5.27, -2.08, 24.39], [-3.11, -1.63, 23.03], [-4.56, 0.02, 21.49], [-5.29, -2.06, 20.13], [-8.18, 1.26, 31.44], [-8.9, -0.82, 30.08], [-6.73, -0.4, 28.54], [-7.46, -2.48, 27.18], [-8.89, -0.81, 24.4], [-6.72, -0.43, 23.03], [-8.17, 1.24, 21.5], [-8.92, -0.87, 20.19], [-3.13, 10.01, 31.44], [-3.85, 7.93, 30.08], [-1.69, 8.34, 28.54], [-2.41, 6.26, 27.18], [-3.86, 7.92, 24.4], [-1.68, 8.35, 23.05], [-3.1, 10.05, 21.51], [-3.82, 7.96, 20.21], [-5.29, 3.76, 31.44], [-6.01, 1.68, 30.08], [-3.85, 2.1, 28.54], [-4.57, 0.02, 27.18], [-6.03, 1.67, 24.38], [-3.87, 2.11, 23.03], [-5.35, 3.76, 21.5], [-6.02, 1.67, 20.12], [-8.9, 5.01, 31.44], [-9.62, 2.93, 30.08], [-7.46, 3.35, 28.54], [-8.18, 1.26, 27.18], [-9.65, 2.95, 24.41], [-7.49, 3.33, 23.03], [-8.9, 5.02, 21.48], [-9.58, 2.91, 20.14], [-1.68, 2.51, 31.44], [-2.41, 0.43, 30.08], [-0.24, 0.85, 28.54], [-3.13, 10.01, 27.18], [-2.41, 0.46, 24.39], [-0.24, 0.89, 23.04], [-1.7, 2.53, 21.49], [-2.4, 0.44, 20.13]], "relaxed_positions_A": [[-4.33, 0.0, 6.96], [-6.49, -1.25, 8.35], [-4.33, -2.5, 10.34], [-6.49, -3.75, 11.97], [-6.5, -1.25, 13.56], [-4.33, -2.51, 15.54], [-6.47, -3.75, 16.97], [-6.49, 3.75, 6.96], [-8.65, 2.5, 8.35], [-6.49, 1.25, 10.34], [-8.65, 0.0, 11.97], [-8.69, 2.51, 13.58], [-6.47, 1.25, 15.52], [-8.65, 0.05, 16.89], [-2.17, 3.75, 6.96], [-4.33, 2.5, 8.35], [-2.16, 1.25, 10.34], [-4.33, 0.0, 11.97], [-4.34, 2.5, 13.55], [-2.16, 1.24, 15.53], [-4.35, 0.0, 16.92], [-4.33, 7.5, 6.96], [-6.49, 6.25, 8.35], [-4.33, 5.0, 10.34], [-6.49, 3.75, 11.97], [-6.51, 6.23, 13.59], [-4.32, 4.96, 15.53], [-6.5, 3.71, 16.95], [-6.49, -3.75, 6.96], [-8.65, -5.0, 8.35], [-8.65, 5.0, 10.34], [0.0, 0.0, 11.97], [-8.66, -4.99, 13.59], [-8.64, 4.98, 15.6], [-0.06, 0.02, 16.95], [-8.66, 0.0, 6.96], [-2.16, 6.25, 8.35], [-8.65, -2.5, 10.34], [-2.16, 3.75, 11.97], [-2.17, 6.25, 13.59], [-8.62, -2.51, 15.56], [-2.14, 3.73, 16.91], [-0.0, 0.0, 6.96], [-2.16, -1.25, 8.35], [-2.16, 8.74, 10.34], [-4.33, 7.49, 11.97], [-2.18, -1.25, 13.56], [-2.16, 8.75, 15.55], [-4.37, 7.45, 16.89], [-6.0, 7.55, 31.53], [-6.72, 5.47, 30.17], [-4.56, 5.89, 28.63], [-5.28, 3.81, 27.26], [-6.74, 5.41, 24.44], [-4.59, 5.84, 23.09], [-6.02, 7.52, 21.52], [-6.74, 5.46, 20.17], [-7.44, -2.44, 31.53], [-8.16, -4.52, 30.17], [-6.0, -4.1, 28.63], [-8.88, 5.06, 27.26], [-8.17, -4.55, 24.44], [-6.0, -4.16, 23.08], [-7.44, -2.51, 21.52], [-8.2, -4.57, 20.15], [-2.39, 6.31, 31.53], [-3.11, 4.22, 30.17], [-0.95, 4.64, 28.63], [-1.67, 2.56, 27.26], [-3.13, 4.18, 24.43], [-0.95, 4.6, 23.09], [-2.41, 6.26, 21.56], [-3.17, 4.19, 20.22], [-4.55, 0.06, 31.53], [-5.28, -2.02, 30.17], [-3.11, -1.61, 28.63], [-6.0, 7.55, 27.26], [-5.28, -2.08, 24.42], [-3.11, -1.64, 23.08], [-4.56, 0.02, 21.52], [-5.29, -2.05, 20.16], [-8.16, 1.31, 31.53], [-8.88, -0.77, 30.17], [-6.72, -0.36, 28.63], [-7.44, -2.44, 27.26], [-8.89, -0.81, 24.43], [-6.73, -0.42, 23.07], [-8.17, 1.26, 21.53], [-8.9, -0.85, 20.23], [-3.11, 10.05, 31.53], [-3.83, 7.97, 30.17], [-1.67, 8.39, 28.63], [-2.39, 6.31, 27.26], [-3.85, 7.92, 24.44], [-1.69, 8.36, 23.09], [-3.11, 10.05, 21.53], [-3.83, 7.96, 20.25], [-5.28, 3.81, 31.53], [-6.0, 1.73, 30.17], [-3.83, 2.14, 28.63], [-4.56, 0.06, 27.26], [-6.03, 1.68, 24.41], [-3.86, 2.11, 23.07], [-5.33, 3.77, 21.52], [-6.01, 1.67, 20.16], [-8.88, 5.06, 31.53], [-9.6, 2.97, 30.17], [-7.44, 3.39, 28.63], [-8.16, 1.31, 27.26], [-9.64, 2.94, 24.44], [-7.48, 3.35, 23.08], [-8.9, 5.02, 21.5], [-9.59, 2.92, 20.18], [-1.67, 2.56, 31.53], [-2.39, 0.48, 30.17], [-0.23, 0.89, 28.63], [-3.11, 10.05, 27.26], [-2.41, 0.45, 24.42], [-0.24, 0.88, 23.09], [-1.69, 2.52, 21.52], [-2.4, 0.44, 20.17]], "largest_force_eV_per_A": 0.01}, "run_times": ["structure search with the learned potential PET-MAD and D3 (121 atoms): 121 s on 16 vCPUs (Intel Xeon).", "r²SCAN+rVV10 relaxation of a slab in our DFT code, 3 runs (49 to 121 atoms): 22 to 325 s each on 16 vCPUs (AMD EPYC, Intel Xeon).", "r²SCAN+rVV10 single point of a slab in our DFT code, 3 runs (49 to 121 atoms): 53 to 374 s each on 16 vCPUs (AMD EPYC, Intel Xeon)."]}